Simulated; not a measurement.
{"property": "formation energy and charge levels of a defect in a 2D semiconductor or insulator", "host": "monolayer ZrS₂ (1T)", "formula": "ZrS2", "defect": "an adatom of F", "symbol": "F_ad", "series": ["Adatoms on monolayer ZrS₂, with what is put in changing", "Monolayers with F as an adatom, with the host changing"], "method": "Plane-wave PAW DFT in our DFT code, on a free-standing monolayer that repeats only in its plane, with no symmetry and no vibrations. r²SCAN+rVV10 made 94 rough relaxations in a cell of 36 sites at one k-point, from different sites, remade bonds, random moves and net spins, and from the lowest neutral shapes among 120 relaxations in the learned potential PET-MAD and in another. r²SCAN+rVV10 relaxed the lowest few at each charge in the main cell of 108 sites at Γ, and HSE06, which has no dispersion here, relaxed the lowest few of those, and each charge's shape at the next. r²SCAN+rVV10 also tried HSE06's lowest. rev-vdW-DF2 relaxed only r²SCAN+rVV10's lowest, or failing that HSE06's. Each of these three functionals has its own lattice, which is held. Forces were brought under 0.025 eV/Å. The charges from −2 to +2 were tried. The screened hybrid is a single point on HSE06's structure. It is r²SCAN with a share of exact exchange that follows the sheet's calculated screening, from 9% at short range to 100% at long range. Spin–orbit coupling is only in the values that name it, which are single points with any moment along the normal. Each listed charge's lowest state in the main cell was tested by our DFT code's search for lower electronic states. A charged cell is corrected to a lone defect by our own form of the dielectric-slab correction (after Komsa and others, Phys. Rev. X 4, 031044), with r²SCAN+rVV10's static polarisabilities and the far atoms' potentials.", "lab_check_and_known_error": "This kind missed its lab check for levels, sites and ionisation energies, and passed it for the type of doping. The levels were measured by tunnelling in Mo and W dichalcogenides on substrates, while these sheets are free, and are themselves uncertain by 0.1 to 0.35 eV. With spin–orbit shifts added, HSE06's one-electron levels missed 21 measured depths by 0.30 eV on average (14% of the gap, against a mark of 10%), mostly by being shallower, and ordered 87% of clearly different pairs rightly. Its charge transition levels missed 12 by 0.29 eV (15%), the screened hybrid's by 0.27 (14%), and both ordered only 55% rightly. HSE06 had the measured type of doping in 24 of 26 cases, and the site, shape or spin in 10 of 14, some of them measured on thicker crystals, and two hosts' ionisation energies missed by 3% on average. Before doubtful measurements were set aside those were 25 of 29, 10 of 15 and, for three hosts, 6%. No formation energy was checked against a measurement. In r²SCAN+rVV10, and mostly in Mo and W dichalcogenides, a cell about twice as large moved formation energies and levels by 0.02 eV on average (under 1% of the mean energy or gap), though a shallow carrier's can move by 0.2. In that functional VASP repeated 49 formation energies to 0.02 eV on average (0.7% of their mean size), and 99 levels to under 0.01 eV (0.3% of the gap). In 59 cases from across this kind, a search with three times the starts found an HSE06 state that was over 0.1 eV lower (4% of a typical gap) at 10 of 195 charges, by up to 0.85 eV, though at none in a Mo or W dichalcogenide.", "definitions": "A defect counts as named while its guests stay near their sites and no other atom leaves its own by most of a bond. Other defects of the same atoms, such as swaps, weren't searched in full. Charge transition levels are thermodynamic, between the lowest shapes and spins found at each charge, and include the weakly screened energy of charging a sheet in vacuum. Of the band gaps, only the screened hybrid's and G₀W₀'s have that energy too, so a level just beyond another method's edge (a negative depth) can be inside a free sheet's gap. The screened hybrid's depths can be a few tenths of an eV too large, as its gap is mostly wider than G₀W₀'s and lacks spin–orbit coupling. A substrate or a dielectric would narrow the gap, and make donors and acceptors shallower. A carrier spreads over the cell if its mean weight on the outer half of the atoms is over 60% of that on all. A charge that is only such a carrier isn't counted, and a method that doesn't hold a charge has no value for its levels. A defect that is positive at mid-gap acts as a donor, and one that is negative as an acceptor, while a neutral one may still be a deep trap. There two charges are given where a level lies within 0.1 eV, and a neutral defect's spread carrier counts as given up. The screening length is 2π times the in-plane polarisability. One-electron levels are Kohn–Sham eigenvalues above that method's valence band, aligned by the far atoms with no charge correction. They're among the ten bands on either side of the last filled one, less those that spread over the cell. Without spin or spin–orbit coupling each holds two electrons. HSE06's solid reservoirs have r²SCAN+rVV10's cells, which are scaled to its own minimum unless they hold layers, chains or molecules. In a limit that is rich in one of the host's elements, the monolayer sets the other's, and no further compound is considered. A method in which the monolayer is unstable against its elements has no such limits. Heights count from the bent sheet, and nearest atoms are in Å from the defect's middle, with z along the normal. Moments are Hirshfeld's. A small v is a vacancy.", "notes": ["F_ad(+2) bends or strains the whole cell, so its energy depends on the cell's size.", "At the charge -2, r²SCAN+rVV10 didn't hold a further electron at the defect."], "host_values": {"lattice_constants_Å": {"HSE06": [3.678], "r²SCAN+rVV10": [3.678], "rev-vdW-DF2": [3.664]}, "bonds_in_HSE06_Å": {"Zr–S": [2.56]}, "band_gap_eV": {"HSE06": 2.05, "screened hybrid": 2.86, "r²SCAN+rVV10": 1.54, "rev-vdW-DF2": 1.14, "r²SCAN+rVV10 with spin–orbit coupling": 1.49, "G₀W₀ from r²SCAN, on HSE06's structure": 2.77}, "valence_band_from_the_vacuum_eV": {"HSE06": -7.11, "screened hybrid": -7.51, "r²SCAN+rVV10": -6.8, "rev-vdW-DF2": -6.59, "r²SCAN+rVV10 with spin–orbit coupling": -6.76}, "static_screening_length_in_r²SCAN+rVV10_Å": 122.3, "carriers_trapped_by_the_perfect_sheet": {"about": "In the same cells and methods, the sheet with no defect was searched for a pair of holes or of electrons that traps itself, from joined atoms and broken bonds, and in HSE06 for a single carrier, from a few distortions. A positive depth means that they are lower trapped than in the band, and a negative one that the state is metastable. No barrier to trapping was calculated, and none of this was checked against a measurement.", "states": [{"carriers": "two holes", "structure_in_HSE06": "Of the host's atoms, these have drawn together: S–S from 3.68 to 2.08 Å. Of the host's atoms, these have drawn apart: S–Zr from 2.56 to 3.67 Å (×2). The sheet bends by 0.3 Å across the cell.", "transition": "(+2/0)", "above_the_valence_band_eV": {"HSE06": -0.04, "screened hybrid": 0.24, "r²SCAN+rVV10": -0.44}}]}, "formation_energy_eV_per_formula_unit": {"HSE06": -5.29, "r²SCAN+rVV10": -5.19, "rev-vdW-DF2": -4.7}}, "formation_energy_when_neutral_eV": {"caution": "Some of these results are doubtful; see the notes after them.", "from F₂ gas": {"HSE06": -1.24, "r²SCAN+rVV10": -1.7, "rev-vdW-DF2": -1.87}, "notes_on_the_results": {"caution": ["A carrier spreads over the cell, so this value depends on the cell's size. In r²SCAN+rVV10 it moves by +0.20 eV from Γ to the zone's boundary."]}}, "energy_released_as_the_free_neutral_atom_joins_the_sheet_eV": {"HSE06": 2.02, "r²SCAN+rVV10": 2.56, "rev-vdW-DF2": 3.05}, "charge_with_the_Fermi_level_at_mid_gap": {"HSE06": "-1", "screened hybrid": "-1", "r²SCAN+rVV10": "-1", "rev-vdW-DF2": "-1"}, "charges_stable_within_the_gap": {"HSE06": [1, -1], "screened hybrid": [1, -1]}, "charge_transition_levels": [{"transition": "(+2/+1)", "caution": "Some of these results are doubtful; see the notes after them.", "from_the_vacuum_eV": {"HSE06": -7.56, "screened hybrid": -7.63, "r²SCAN+rVV10": -7.57, "r²SCAN+rVV10 with spin–orbit coupling": -7.57}, "above_the_valence_band_eV": {"HSE06": -0.45, "screened hybrid": -0.12, "r²SCAN+rVV10": -0.77, "r²SCAN+rVV10 with spin–orbit coupling": -0.81}, "below_the_conduction_band_eV": {"HSE06": 2.5, "screened hybrid": 2.98, "r²SCAN+rVV10": 2.31, "r²SCAN+rVV10 with spin–orbit coupling": 2.31}, "notes_on_the_results": {"caution": ["The defect overlaps its images, so this value depends on the cell's size. In r²SCAN+rVV10 it moves by -0.13 eV from Γ to the zone's boundary. In HSE06 and the screened hybrid the perfect sheet's own level for trapped holes is deeper than this one or within 0.2 eV of it, so in this step the defect holds them little better, if at all. At the charge +2 the carrier is lower when spread over the cell in r²SCAN+rVV10, where a higher state that holds it is counted. At the charge +1 the same atoms were 1.3 eV lower as another defect, in r²SCAN+rVV10's rough search, which isn't counted."]}}, {"transition": "(+1/0)", "caution": "Some of these results are doubtful; see the notes after them.", "from_the_vacuum_eV": {"HSE06": -6.44, "screened hybrid": -6.63, "r²SCAN+rVV10": -6.84, "rev-vdW-DF2": -7.01, "r²SCAN+rVV10 with spin–orbit coupling": -6.88}, "above_the_valence_band_eV": {"HSE06": 0.67, "screened hybrid": 0.88, "r²SCAN+rVV10": -0.04, "rev-vdW-DF2": -0.41, "r²SCAN+rVV10 with spin–orbit coupling": -0.12}, "below_the_conduction_band_eV": {"HSE06": 1.38, "screened hybrid": 1.98, "r²SCAN+rVV10": 1.58, "rev-vdW-DF2": 1.55, "r²SCAN+rVV10 with spin–orbit coupling": 1.62}, "notes_on_the_results": {"caution": ["A carrier spreads over the cell at one of the two charges, so this value depends on the cell's size. In r²SCAN+rVV10 it moves by +0.18 eV from Γ to the zone's boundary. At the charge +1 the same atoms were 1.3 eV lower as another defect, in r²SCAN+rVV10's rough search, which isn't counted. In HSE06 the charge 0 is never the lowest (negative U)."]}}, {"transition": "(0/-1)", "caution": "Some of these results are doubtful; see the notes after them.", "from_the_vacuum_eV": {"HSE06": -6.87, "screened hybrid": -6.88, "r²SCAN+rVV10": -6.6, "rev-vdW-DF2": -6.4, "r²SCAN+rVV10 with spin–orbit coupling": -6.56}, "above_the_valence_band_eV": {"HSE06": 0.24, "screened hybrid": 0.63, "r²SCAN+rVV10": 0.2, "rev-vdW-DF2": 0.2, "r²SCAN+rVV10 with spin–orbit coupling": 0.2}, "below_the_conduction_band_eV": {"HSE06": 1.81, "screened hybrid": 2.23, "r²SCAN+rVV10": 1.33, "rev-vdW-DF2": 0.94, "r²SCAN+rVV10 with spin–orbit coupling": 1.3}, "notes_on_the_results": {"caution": ["A carrier spreads over the cell, so this is a shallow, band-like level whose depth is mostly set by the cell's size, above all in the screened hybrid. In r²SCAN+rVV10 it moves by -0.16 eV from Γ to the zone's boundary. In HSE06 the charge 0 is never the lowest (negative U)."]}}, {"transition": "(+1/-1)", "caution": "Some of these results are doubtful; see the notes after them.", "from_the_vacuum_eV": {"HSE06": -6.65, "screened hybrid": -6.75, "r²SCAN+rVV10": -6.72, "rev-vdW-DF2": -6.7, "r²SCAN+rVV10 with spin–orbit coupling": -6.72}, "above_the_valence_band_eV": {"HSE06": 0.46, "screened hybrid": 0.75, "r²SCAN+rVV10": 0.08, "rev-vdW-DF2": -0.11, "r²SCAN+rVV10 with spin–orbit coupling": 0.04}, "below_the_conduction_band_eV": {"HSE06": 1.6, "screened hybrid": 2.1, "r²SCAN+rVV10": 1.46, "rev-vdW-DF2": 1.25, "r²SCAN+rVV10 with spin–orbit coupling": 1.46}, "notes_on_the_results": {"caution": ["At the charge +1 the same atoms were 1.3 eV lower as another defect, in r²SCAN+rVV10's rough search, which isn't counted."]}}], "agreement_of_the_methods": "HSE06, r²SCAN+rVV10 and rev-vdW-DF2 agree on the sign of the formation energy from the elements, and span 0.63 eV, or 34% of the largest. HSE06, screened hybrid, r²SCAN+rVV10 and rev-vdW-DF2 agree on its charge at mid-gap. From the vacuum, the 3 functionals' (+2/+1) levels span 0.07 eV, or 3% of HSE06's gap. From the vacuum, the 4 functionals' (+1/0) levels span 0.57 eV, or 28% of HSE06's gap. From the vacuum, the 4 functionals' (0/-1) levels span 0.48 eV, or 23% of HSE06's gap. From the vacuum, the 4 functionals' (+1/-1) levels span 0.10 eV, or 5% of HSE06's gap.", "states": [{"charge": 2, "method": "HSE06", "net_spin_μB": 1, "structure": "One F lies 1.40 Å beyond the sheet's outer plane of atoms, in line with a site of Zr along the normal, with 1 Zr at 1.88 Å. Of the host's atoms, these have drawn together: S–S from 3.57 to 2.14 Å. Of the host's atoms, these have drawn apart: S–Zr from 2.56 to 3.01 Å. The sheet bends by 0.7 Å across the cell.", "largest_moments_μB": ["S 0.45", "S 0.34"], "Bader_charges_e": ["F -0.67"], "one_electron_levels_in_the_gap_eV": {"HSE06": ["1.17: down, empty, 83% on S, 16% on Zr"], "r²SCAN+rVV10 with spin–orbit coupling": ["0.37: empty"]}, "charge_correction_eV": 1.73, "nearest_atoms": ["F 0.00 0.00 3.41", "Zr -0.28 0.11 1.55", "S -0.27 2.64 2.22", "S 1.88 -1.41 1.63", "S -2.37 -1.25 2.15"], "next_states_found": [{"higher_by_eV": {"HSE06": 0.17}, "net_spin_μB": 1, "structure": "One S lies 0.46 Å outwards and 1.28 Å sideways from a site of S, with 2 Zr at 2.51 and 2.58 Å. From it, that site's other neighbours are 1 Zr at 3.80 Å. One F lies 0.85 Å outwards and 1.38 Å sideways from a site of S, with 1 Zr at 1.89 Å. Of the host's atoms, these have drawn together: S–S from 3.57 to 2.14 Å. Of the host's atoms, these have drawn apart: S–Zr from 2.56 to 3.18 Å. The sheet bends by 0.7 Å across the cell."}]}, {"charge": 1, "method": "HSE06", "net_spin_μB": 0, "structure": "One F lies 1.47 Å beyond the sheet's outer plane of atoms, in line with a site of S along the normal, with 1 S at 1.59 Å. The sheet bends by 0.1 Å across the cell.", "Bader_charges_e": ["F -0.67"], "one_electron_levels_in_the_gap_eV": {"HSE06": [], "r²SCAN+rVV10 with spin–orbit coupling": ["1.38 (×2): empty"]}, "charge_correction_eV": 0.44, "nearest_atoms": ["F 0.00 0.00 2.78", "S -0.01 0.00 1.19", "Zr 1.99 1.15 -0.22", "Zr -0.01 -2.30 -0.22", "Zr -2.00 1.15 -0.22", "S 3.63 0.01 1.33", "S 1.83 3.14 1.33", "S 1.80 -3.16 1.33", "S -1.84 3.15 1.33", "S -1.81 -3.16 1.33", "S -3.65 0.01 1.33"], "next_states_found": [{"higher_by_eV": {"HSE06": 0.04}, "net_spin_μB": 0, "structure": "One F lies 1.33 Å beyond the sheet's outer plane of atoms, in line with a site of Zr along the normal, with 1 Zr at 1.89 Å. Of the host's atoms, these have drawn together: S–S from 3.57 to 2.16 Å. The sheet bends by 0.6 Å across the cell."}, {"higher_by_eV": {"HSE06": 0.18}, "net_spin_μB": 0, "structure": "One F lies 0.42 Å beyond the sheet's outer plane of atoms, with 1 S at 1.70 Å and 1 Zr at 2.31 Å. Of the host's atoms, these have drawn apart: S–Zr from 2.56 to 3.57 Å. The sheet bends by 0.2 Å across the cell."}]}, {"charge": 0, "method": "HSE06", "net_spin_μB": 1, "structure": "One F lies 1.26 Å beyond the sheet's outer plane of atoms, in line with a site of Zr along the normal, with 1 Zr at 1.91 Å. The sheet bends by 0.5 Å across the cell.", "Bader_charges_e": ["F -0.69"], "holes_spread_over_the_cell": 1, "one_electron_levels_in_the_gap_eV": {"HSE06": [], "r²SCAN+rVV10 with spin–orbit coupling": []}, "nearest_atoms": ["F 0.00 0.00 3.14", "Zr -0.01 0.01 1.22", "S 2.17 -1.25 1.90", "S -2.20 -1.24 1.92", "S -0.03 2.53 1.92"], "next_states_found": [{"higher_by_eV": {"HSE06": 0.75}, "net_spin_μB": 1, "structure": "One F lies 1.62 Å beyond the sheet's outer plane of atoms, in line with a site of S along the normal, with 1 S at 1.66 Å."}]}, {"charge": -1, "method": "HSE06", "net_spin_μB": 0, "structure": "One F lies 1.26 Å beyond the sheet's outer plane of atoms, in line with a site of Zr along the normal, with 1 Zr at 1.92 Å. The sheet bends by 0.4 Å across the cell.", "Bader_charges_e": ["F -0.70"], "one_electron_levels_in_the_gap_eV": {"HSE06": [], "r²SCAN+rVV10 with spin–orbit coupling": []}, "charge_correction_eV": 0.47, "nearest_atoms": ["F 0.00 0.00 3.11", "Zr 0.01 0.00 1.19", "S 2.18 -1.26 1.89", "S -2.17 -1.26 1.86", "S 0.01 2.51 1.87"]}], "lowest_neutral_shapes_of_the_search": [{"method": "r²SCAN+rVV10, roughly, in the small cell", "above_the_lowest_eV": 0.0, "net_spin_μB": 1, "structure": "One F lies 1.26 Å beyond the sheet's outer plane of atoms, in line with a site of Zr along the normal, with 1 Zr at 1.92 Å. The sheet bends by 0.2 Å across the cell."}, {"method": "r²SCAN+rVV10, roughly, in the small cell", "above_the_lowest_eV": 0.37, "net_spin_μB": 1, "structure": "One F lies 1.42 Å from the sheet's middle plane, in line with a site of S on the sheet's far side along the normal, with 3 Zr at 2.25 (×2) and 2.31 Å. The sheet bends by 0.2 Å across the cell."}, {"method": "r²SCAN+rVV10, roughly, in the small cell", "above_the_lowest_eV": 0.72, "net_spin_μB": 1, "structure": "One F lies 1.67 Å beyond the sheet's outer plane of atoms, in line with a site of S along the normal, with 1 S at 1.69 Å."}], "run_times": ["r²SCAN+rVV10 single point in our DFT code (36 atoms): 11 s on 4 vCPUs (AMD EPYC).", "r²SCAN+rVV10 rough relaxations of the search, up to eight in turn, in our DFT code, 14 runs (37 atoms): 134 to 1,830 s each on 4 vCPUs (AMD EPYC, Intel Xeon).", "relaxations with a learned potential, and not DFT (37 atoms): 9 s on one shared H100.", "relaxations with the learned potential PET-MAD, and not DFT (37 atoms): 100 s on 16 vCPUs (AMD EPYC).", "r²SCAN+rVV10 single point in our DFT code, 6 runs (108 to 109 atoms): 34 to 146 s each on 16 vCPUs (AMD EPYC, Intel Xeon).", "r²SCAN+rVV10 relaxation in our DFT code, 13 runs (109 atoms): 94 to 779 s each on 16 vCPUs (AMD EPYC, Intel Xeon).", "HSE06 single point in our DFT code (108 atoms): 15 s on one H200.", "HSE06 relaxation in our DFT code, 5 runs (109 atoms): 275 to 1,438 s each on 16 vCPUs (AMD EPYC, Intel Xeon).", "HSE06 relaxation in our DFT code, 6 runs (109 atoms): 12 to 20 s each on one H200.", "HSE06 relaxation in our DFT code (109 atoms): 22 s on one H100.", "HSE06 search for a lower electronic state in our DFT code, 2 runs (109 atoms): 37 to 52 s each on one H100.", "r²SCAN+rVV10 search for a lower electronic state in our DFT code, 4 runs (109 atoms): 153 to 264 s each on 16 vCPUs (AMD EPYC, Intel Xeon).", "screened hybrid single point in our DFT code (108 atoms): 37 s on one H200.", "screened hybrid single point with a search for a lower electronic state in our DFT code (109 atoms): 105 s on one H100.", "rev-vdW-DF2 single point in our DFT code (108 atoms): 35 s on 16 vCPUs (AMD EPYC).", "rev-vdW-DF2 relaxation with a search for a lower electronic state in our DFT code, 4 runs (109 atoms): 104 to 622 s each on 16 vCPUs (AMD EPYC, Intel Xeon).", "r²SCAN+rVV10 spin–orbit single point in our DFT code (108 atoms): 15 s on one H200.", "r²SCAN+rVV10 spin–orbit single point with a search for a lower electronic state in our DFT code (109 atoms): 35 s on one H100.", "HSE06 search for a lower electronic state in our DFT code, 3 runs (109 atoms): 43 to 50 s each on one H200.", "screened hybrid single point with a search for a lower electronic state in our DFT code, 3 runs (109 atoms): 49 to 152 s each on one H200.", "r²SCAN+rVV10 spin–orbit single point with a search for a lower electronic state in our DFT code, 3 runs (109 atoms): 17 to 31 s each on one H200."]}